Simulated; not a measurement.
{"formula": "Y2Pt2Sn", "space_group": "C2/c", "property": "core-level binding energy in X-ray photoemission", "of": {"line": "Pt 4f7/2"}, "method": {"name": "HSE06 without the valence electrons' spin–orbit coupling, with a core electron lifted to the Fermi level on one atom in a supercell of 40 atoms, and the valence electrons relaxed (ΔSCF)", "program": "dft", "known_error": "In our tests without moments, this calculation in HSE06 put 15 measured lines of elements past Ti too low by 0.4 to 2.8 eV, so only differences between one element's crystals should be set against measurements."}, "notes": ["The energies are the calculation's own, with no measured line to set their scale. In the supercell, the DFT code's search for a lower state of the electrons was off. Satellites, vibrations and surfaces are left out."], "structure": {"cell": {"a": 9.972, "b": 5.572, "c": 8.155, "beta": 105.46}, "sites": [["Y", "8f", 0.1512, 0.1537, 0.1522], ["Pt", "8f", 0.1344, 0.3676, 0.4952], ["Sn", "4e", 0, 0.6869, 0.25]], "relaxed_in": "r²SCAN", "starting_structure": "a calculated one from the Alexandria database"}, "values": {"binding_energy_from_the_fermi_level_eV": 70.76, "counted_from": "the Fermi level"}, "ground_state": {"method": "r²SCAN", "program": "dft", "energy_above_hull_meV_per_atom": 69, "magnetic_order": "none"}, "notes_on_the_results": {"notes": ["The same calculation in plain r²SCAN gives 71.86 eV. Part of that difference is the core's own, and alike in all of the element's crystals."]}, "run_times": {"this_property": ["HSE06 single point (10 atoms, 120 k-points): 24 s on 16 vCPUs (AMD EPYC).", "HSE06 ΔSCF core-level binding energy from a ground state and a spin-polarised core-hole run (40 atoms, 32 k-points): 2.1 h on 32 vCPUs (Intel Xeon).", "r²SCAN single point (10 atoms, 128 k-points): 42 s on 4 vCPUs (Intel Xeon).", "r²SCAN ΔSCF core-level binding energy from a ground state and a spin-polarised core-hole run (40 atoms, 32 k-points): 3.4 min on 16 vCPUs (AMD EPYC).", "Together these used 68 vCPU-hours."]}}